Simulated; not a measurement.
{"formula": "VSb3Se8", "space_group": "R-3m", "property": "band gap", "method": {"name": "HSE06, without phonons or spin–orbit coupling", "program": "dft", "known_error": "In our tests HSE06 and r²SCAN disagreed on which magnets are half-metals, as on Co₂MnSi and Co₂FeSi, and we have no test of one spin's gap against measurement."}, "notes": ["HSE06 exaggerates a metal's splitting of the spins, and can make a half-metal of one that really has no such gap, or no moments.", "The calculation keeps the crystal's symmetry, so it could miss a gap that needs orbitals or charges to order, or atoms to pair.", "The remaining notes are on the crystal's structure and ground state.", "Without a U, r²SCAN+rVV10 can turn an insulating sulfide or selenide with moments into a metal, as r²SCAN did GaV₄S₈ in our tests, though most such metals had no gap in HSE06 either.", "r²SCAN+rVV10 can give a metal moments that are too large, or that the real one lacks, and can choose the wrong order."], "values": {"band_gap_eV": 0.0, "gap_of_one_spin_eV": 0.59}, "structure": {"cell": {"a": 7.594, "c": 18.544}, "sites": [["V", "3a", 0, 0, 0], ["Sb", "9e", 0.5, 0, 0], ["Se", "6c", 0, 0, 0.2431], ["Se", "18h", 0.1565, 0.8435, 0.0812]], "relaxed_in": "r²SCAN+rVV10", "starting_structure": "a calculated one from the Alexandria database"}, "ground_state": {"method": "r²SCAN+rVV10", "program": "dft", "energy_above_hull_meV_per_atom": 8, "band_gap_eV": 0.0, "band_gap_with_spin_orbit_eV": 0.0, "magnetic_order": "ferromagnetic"}, "notes_on_the_results": {"notes": ["It is a half-metal in HSE06: the majority spin has a gap of 0.59 eV, with the Fermi level about 0.4 eV above the gap's lower edge.", "In r²SCAN+rVV10 it isn't a half-metal."]}, "run_times": {"this_property": ["HSE06 single point with band energies (12 atoms, 4×4×4 k-mesh, bands at 8 k-points, spin-polarised): 11 min on 16 vCPUs (AMD EPYC).", "HSE06 single point with band energies (12 atoms, 4×4×4 k-mesh, bands at 8 k-points, spin-polarised): 4.8 min on 32 vCPUs (AMD EPYC).", "PBEsol+U single point, 4 runs (12 atoms, 2×2×2 k-mesh, spin-polarised): 8 to 14 s each on 4 vCPUs (AMD EPYC), summing to 40 s.", "PBEsol+U search for the lowest filling of the orbitals (12 atoms, 2×2×2 k-mesh, spin-polarised, light settings): 8 s on 4 vCPUs (AMD EPYC).", "Together these used 5.4 vCPU-hours."]}}